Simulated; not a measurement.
{"formula": "Y3Si6N11", "space_group": "P4bm", "property": "lattice thermal conductivity", "of": {"temperature_K": 300}, "method": {"name": "the phonons' Boltzmann equation with three-phonon, four-phonon and isotope scattering, and wave-like tunnelling between branches, on forces from r²SCAN", "program": "The DFT code, phono3py 4.13 and FourPhonon 1.3, with our own scripts for the force constants", "known_error": "Our test against measurement left out runs that failed such a check."}, "notes": ["The crystal is taken as perfectly ordered, and any mixing of its elements on one kind of site, as in a solid solution, would usually lower the conductivity, and greatly if their masses differ widely.", "An element's sites are numbered in the order in which the structure lists them.", "Wavevectors q are in the reciprocal axes of the conventional cell.", "The remaining notes are on the crystal's structure and ground state.", "The gap in r²SCAN is typically 20 to 30% too narrow, by our tests."], "caution": "Some of these results are doubtful; see the notes after them.", "structure": {"cell": {"a": 9.9, "c": 4.85}, "sites": [["Y", "2a", 0, 0, 0], ["Y", "4c", 0.1826, 0.6826, 0.0128], ["Si", "4c", 0.3809, 0.8809, 0.07], ["Si", "8d", 0.0798, 0.2083, 0.5579], ["N", "2b", 0.5, 0, 0.1012], ["N", "4c", 0.3476, 0.8476, 0.7218], ["N", "8d", 0.0791, 0.2235, 0.2036], ["N", "8d", 0.0793, 0.8189, 0.6799]], "relaxed_in": "r²SCAN", "starting_structure": "a calculated one from the Materials Project"}, "values": {"conductivity_W_per_m_K": null}, "ground_state": {"method": "r²SCAN", "program": "dft", "energy_above_hull_meV_per_atom": 0, "magnetic_order": "none"}, "notes_on_the_results": {"notes": ["The conductivity isn't settled, since the mesh of phonons is too coarse for it.", "The solution itself came to 5.57 W/(m K), as a mean over directions. That and the figures below may be far off, and count as no values. The force constants were fitted to the forces in 36 randomly displaced supercells, with Born charges found by perturbation theory with r²SCAN.", "By direction, the solution came to 4.22 W/(m K) in the plane of a and b, and 8.27 along c.", "The heat capacity is 2.14 MJ/(m³ K). In displacements as large as classical thermal motion's, the cubic forces are 12% of the harmonic ones. The strongest bonds set that figure, which says little of a loosely held atom. Over all the modes, most of which carry little heat, the phonons' widths are on average 1.2% of their frequencies. Four-phonon collisions make 5% of the scattering of those that carry the heat.", "Half of the heat is carried by phonons below 68 cm⁻¹, and nine tenths below 366, in a spectrum that reaches 1208 and whose widest gap runs from 1082 to 1176. Half is carried by free paths of over 47 nm, in modes that hold 0.43% of the heat capacity. Half is carried by phonons that are faster than 4.0 km/s, and half by those that live longer than 11 ps. These medians follow whichever modes still carry the heat, so more scattering can raise them.", "By frequency, in steps of 50 cm⁻¹ from zero, the shares of the heat are 16, 58, 5, 3, 3, 3, 2, 2, 2 and 2%, with 5% above 500. By branch, counted from the lowest at each wavevector, the first 6 carry 29, 27, 17, 1, 0 and 1%, and the other 114 together 25%.", "These are the 8 modes with the largest shares of the heat on this mesh of 81 wavevectors, each with its number of equivalent wavevectors, its frequency, speed and lifetime, and their joint share: branch 3 at q = (0, 0, 1/9), ×2, 69 cm⁻¹, 8.3 km/s, 43 ps, 15.5%; branch 1 at q = (1/3, 0, 0), ×4, 52 cm⁻¹, 4.2 km/s, 28 ps, 9.8%; branch 2 at q = (0, 0, 1/9), ×2, 36 cm⁻¹, 4.5 km/s, 75 ps, 7.9%; branch 1 at q = (0, 0, 1/9), ×2, 36 cm⁻¹, 4.5 km/s, 75 ps, 7.9%; branch 2 at q = (1/3, 0, 1/9), ×8, 70 cm⁻¹, 4.3 km/s, 11 ps, 6.0%; branch 1 at q = (1/3, 0, 1/9), ×8, 66 cm⁻¹, 3.9 km/s, 12 ps, 5.4%; branch 2 at q = (1/3, 0, 0), ×4, 62 cm⁻¹, 4.9 km/s, 9.9 ps, 4.5%; branch 2 at q = (1/3, 1/3, 1/9), ×8, 83 cm⁻¹, 3.6 km/s, 8.9 ps, 3.1%. The modes nearest Γ also stand for the longer waves that the mesh misses, so their shares, and those of the lowest frequencies, depend on the mesh.", "It would be 5% higher without four-phonon scattering, 1% higher with one isotope of each element, and the same by relaxation times, which treat every collision as resisting the flow. Tunnelling between modes gives 12% of it, or 0.67 W/(m K), which is left out of the shares of the heat above. Our own correction for the longest sound waves, which phono3py's mesh samples poorly, gives 16% of the conductivity. In grains of 100 nm, whose walls scatter every phonon, it is 3.47 W/(m K), or 62% as much. Of the heat in those grains, tunnelling aside, half is carried below 83 cm⁻¹ and nine tenths below 469, and the lowest three branches carry 54%. With the bulk crystal's tunnelling, the conductivity within such a grain is 3.13 W/(m K) along a, 3.13 along b and 4.13 along c. Tunnelling isn't calculated again for the mean values without four-phonon scattering, with one isotope of each element and in grains, but is held at 0.67 W/(m K).", "By the fitted force constants, the lowest optical mode at Γ is 91 cm⁻¹, with 76% of its kinetic energy on Y (71% on Y2) and 16% on N; and the lowest mode of the waves that double the cell, at X, is 73 cm⁻¹, moving the atoms mostly along c, with 61% of its kinetic energy on Y (50% on Y2 and 11% on Y1), 20% on Si (14% on Si2) and 20% on N.", "A separate calculation of its harmonic spectrum, by frozen waves, found no imaginary mode at its own wavevectors."]}, "run_times": {"this_property": ["Drawing of randomly displaced supercells: 3 s on 4 vCPUs (Intel Xeon).", "r²SCAN single point, 40 runs: from 10 s (120 atoms, 4 k-points) to 36 s (200 atoms, 4 k-points) on 16 vCPUs, summing to 14 min.", "r²SCAN DFPT permittivity and Born charges with their ground state (40 atoms, 24 k-points, further k-points of its own for the field's response): 31 s on 16 vCPUs (AMD EPYC).", "phono3py and FourPhonon, phonon Boltzmann transport with three-phonon scattering and randomly sampled four-phonon processes, after a fit of force constants to given forces (40 atoms, 81 three-phonon q-points): 5.3 min on 16 vCPUs (AMD EPYC).", "Together these used 5.3 vCPU-hours."]}}